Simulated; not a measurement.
{"formula": "NbCoAu", "space_group": "Cmcm", "property": "plasma frequency and Fermi velocity", "method": {"name": "r²SCAN", "program": "The DFT code and BoltzTraP2 26.3.1", "known_error": "In our tests on 28 metals, its plasma frequencies missed the measured ones by 13% in the median and were mostly too high, most of all in the magnets Fe and FeSn, at 1.7 and 2.6 times the measured."}, "notes": ["BoltzTraP2 interpolated the bands from 6598 irreducible k-points. The sums over the Fermi surface are at 300 K, without spin–orbit coupling, averaged over magnetic domains. The plasma frequency is Drude's, unscreened. All electrons are taken to have one mean free path λ, which isn't calculated. Correlations that make electrons heavier are left out.", "These are the figures of the magnetic order that is given, and can change much with that order.", "The remaining notes are on the crystal's structure and ground state.", "r²SCAN puts the magnetic metals Cr, Fe and Co too low in energy beside many of their compounds, so one that has been made can seem unstable, most of all where that element is among its competing phases.", "A non-collinear magnetic order, of which none was calculated, may be lower.", "r²SCAN can give a metal moments that are too large, or that the real one lacks, and can choose the wrong order."], "caution": "The crystal's structure or ground state is in some doubt; see the notes after the results.", "values": {"plasma_frequency_eV": 2.48, "rms_fermi_velocity_1e5_m_per_s": 2.53, "resistivity_times_mean_free_path_1e-16_ohm_m2": 22.9, "lowest_plasma_frequency_eV": 1.93, "highest_plasma_frequency_eV": 2.85, "resistivity_times_mean_free_path_along_best_axis_1e-16_ohm_m2": 18.4, "resistivity_times_mean_free_path_along_worst_axis_1e-16_ohm_m2": 34.7}, "structure": {"cell": {"a": 3.044, "b": 15.667, "c": 3.87}, "sites": [["Nb", "4c", 0, 0.0967, 0.25], ["Co", "4c", 0, 0.4583, 0.25], ["Au", "4c", 0, 0.2953, 0.25]], "relaxed_in": "r²SCAN", "starting_structure": "a calculated one from the Alexandria database"}, "ground_state": {"method": "r²SCAN", "program": "dft", "energy_above_hull_meV_per_atom": 53, "magnetic_order": "antiferromagnetic"}, "notes_on_the_results": {"notes": ["The plasma frequency is 2.85 eV along a, 2.59 along c and 1.93 along b, with a root mean square of 2.48. On their own k-mesh, these sums have 0.57 states per eV and atom at the Fermi level.", "The resistivity times λ is 18.4 × 10⁻¹⁶ Ω m² along a, 21.0 along c and 34.7 along b, with a harmonic mean of 22.9.", "The remaining notes are on the crystal's structure and ground state.", "In its magnetic order, a distortion strains the crystal by up to 1.0% and shifts atoms by up to 0.04 Å, which is averaged out in the structure that is given."]}, "run_times": {"this_property": ["r²SCAN single point with band energies, 27 runs (12 atoms, 576 k-points, spin-polarised): from 37 s (bands at 128 k-points) to 74 s (bands at 320 k-points) on 16 vCPUs, summing to 25 min.", "BoltzTraP2, band interpolation and Boltzmann transport, 4 runs (12 atoms, 18 bands): from 6 s (128 irreducible k-points) to 36 s (2,228 irreducible k-points) on 4 vCPUs (AMD EPYC), summing to 57 s.", "BoltzTraP2, band interpolation and Boltzmann transport (12 atoms, 18 bands, 6,598 irreducible k-points): 2.0 min on 32 vCPUs (Intel Xeon).", "Together these used 7.7 vCPU-hours."]}}